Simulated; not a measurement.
{"formula": "Sr3Ni2Ir7", "space_group": "R-3m", "property": "electric field gradients and quadrupole couplings", "method": {"name": "r²SCAN", "program": "our DFT code", "known_error": "These runs use's own PAW data, which differ from the ground state's."}, "notes": ["The gradients are for atoms at rest. Vzz is the tensor's principal value of largest size. A coupling is the size of eQVzz/h, for the isotope's tabulated quadrupole moment Q (Stone, IAEA, INDC(NDS)-0833, 2021). A site's number counts its element's sites in the structure's order.", "Spin–orbit coupling is left out, which can move the gradients at and beside Ir. In our tests it moved some heavy elements' by next to nothing, and Bi's in Bi₂Se₃ by over half."], "caution": "Some of these results are doubtful; see the notes after them.", "structure": {"cell": {"a": 5.361, "c": 25.512}, "sites": [["Sr", "3a", 0, 0, 0], ["Sr", "6c", 0, 0, 0.1412], ["Ni", "6c", 0, 0, 0.3325], ["Ir", "3b", 0, 0, 0.5], ["Ir", "18h", 0.1654, 0.8346, 0.4106]], "relaxed_in": "r²SCAN", "starting_structure": "a guess, made by putting other elements into another crystal's structure, and relaxing or resizing it with learned potentials"}, "values": {"sites": {"Sr1": {"Vzz_1e21_V_per_m2": 3.79, "asymmetry": 0.0, "isotope": "87Sr", "quadrupole_coupling_size_MHz": 27.9, "highest_NQR_line_MHz": 4.66}, "Sr2": {"Vzz_1e21_V_per_m2": 0.13, "asymmetry": 0.0, "isotope": "87Sr", "quadrupole_coupling_size_MHz": 0.924, "highest_NQR_line_MHz": 0.154}, "Ni": {"Vzz_1e21_V_per_m2": -1.85, "asymmetry": 0.0, "isotope": "61Ni", "quadrupole_coupling_size_MHz": 7.23, "highest_NQR_line_MHz": 3.62}, "Ir1": {"Vzz_1e21_V_per_m2": -14.0, "asymmetry": 0.0, "Vzz_axis": "along c", "isotope": "191Ir", "quadrupole_coupling_size_MHz": 276, "highest_NQR_line_MHz": 138}, "Ir2": {"Vzz_1e21_V_per_m2": -18.8, "asymmetry": 0.26, "Vzz_axis": "at 37° to its shortest bond (to Ni)", "isotope": "191Ir", "quadrupole_coupling_size_MHz": 371, "highest_NQR_line_MHz": 188}}}, "ground_state": {"method": "r²SCAN", "program": "our DFT code", "energy_above_hull_meV_per_atom": 39, "magnetic_order": "none"}, "notes_on_the_results": {"notes": ["By Löwdin's projections in our DFT code, Ir1's d orbitals hold 7.99 electrons, and dxy + dx²−y² − (dxz + dyz)/2 − dz² is +0.39, with z along the axis of Vzz; Ir2's d orbitals hold 7.97 electrons, and dxy + dx²−y² − (dxz + dyz)/2 − dz² is +0.30, with z along the axis of Vzz. These counts move charge from anions to cations, so they compare only between sites with like neighbours, and to about 0.03 electron. A positive imbalance makes Vzz more positive, but uneven p orbitals, which aren't counted, often outweigh it.", "The gradient at Ir1 and Ir2 is less sure than the known error says.", "The gradient at Ni is less sure than the known error says. In our repeats of gradients over 0.3 × 10²¹ V/m² that passed our other checks, our DFT code's and VASP's sizes differed by over a quarter at 17 of 48 sites of Ni, against 4% of the sites of most other elements.", "At Sr1, Sr2 and Ni, a coarser mesh of k-points may change the gradient by up to a quarter, or by 0.04 × 10²¹ V/m² where it is small."]}, "run_times": {"this_property": ["Our DFT code, r²SCAN single point with electric field gradients (12 atoms, 864 k-points): 2.1 min on 4 vCPUs (Intel Xeon).", "Our DFT code, r²SCAN single point with electric field gradients on a coarser k-mesh as a check (12 atoms, 500 k-points): 42 s on 4 vCPUs (Intel Xeon).", "Our DFT code, r²SCAN single point (12 atoms, 500 k-points): 42 s on 4 vCPUs (AMD EPYC).", "Together these used 14 vCPU-minutes."]}}